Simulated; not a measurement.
{"formula": "MgMoPt2", "space_group": "P4/mmm", "property": "electric field gradients and quadrupole couplings", "method": {"name": "r²SCAN", "program": "dft", "known_error": "These runs use's own PAW data, which differ from the ground state's."}, "notes": ["The gradients are for atoms at rest. Vzz is the tensor's principal value of largest size. A coupling is the size of eQVzz/h, for the isotope's tabulated quadrupole moment Q (Stone, IAEA, INDC(NDS)-0833, 2021).", "Spin–orbit coupling is left out, which can move the gradients at and beside Pt. In our tests it moved some heavy elements' by next to nothing, and Bi's in Bi₂Se₃ by over half.", "We haven't compared a gradient at Pt with measurement, so the known error doesn't cover it."], "caution": "Some of these results are doubtful; see the notes after them.", "structure": {"cell": {"a": 2.796, "c": 7.843}, "sites": [["Mg", "1a", 0, 0, 0], ["Mo", "1b", 0, 0, 0.5], ["Pt", "2h", 0.5, 0.5, 0.2542]], "relaxed_in": "r²SCAN", "starting_structure": "a calculated one from the Alexandria database"}, "values": {"sites": {"Mg": {"Vzz_1e21_V_per_m2": -0.6, "asymmetry": 0.0, "isotope": "25Mg", "quadrupole_coupling_size_MHz": 2.89, "highest_NQR_line_MHz": 0.868}, "Mo": {"Vzz_1e21_V_per_m2": -0.01}, "Pt": {"Vzz_1e21_V_per_m2": 4.8, "asymmetry": 0.0, "Vzz_axis": "along c"}}}, "ground_state": {"method": "r²SCAN", "program": "dft", "energy_above_hull_meV_per_atom": 65, "magnetic_order": "none"}, "notes_on_the_results": {"notes": ["By Löwdin's projections in the DFT code, Pt's d orbitals hold 9.04 electrons, and dxy + dx²−y² − (dxz + dyz)/2 − dz² is −0.09, with z along the axis of Vzz. These counts move charge from anions to cations, so they compare only between sites with like neighbours, and to about 0.03 electron. A positive imbalance makes Vzz more positive, but uneven p orbitals, which aren't counted, often outweigh it.", "The gradient at Pt is what is left of large parts that cancel.", "At Mg and Mo, a coarser mesh of k-points may change the gradient by up to a quarter, or by 0.04 × 10²¹ V/m² where it is small.", "At Mo the asymmetry comes out as 0.00, and 95Mo's coupling and highest NQR line as 0.0053 and 0.0016 MHz. Only Vzz is given as a value, and it shows only that the gradient is near zero, since in a metal so small a one may be mostly the k-mesh's noise."]}, "run_times": {"this_property": ["r²SCAN single point with electric field gradients (4 atoms, 15,680 k-points): 64 s on 4 vCPUs (Intel Xeon).", "r²SCAN single point with electric field gradients on a coarser k-mesh as a check (4 atoms, 6,174 k-points): 29 s on 4 vCPUs (Intel Xeon).", "r²SCAN single point (4 atoms, 3,468 k-points): 13 s on 4 vCPUs (AMD EPYC).", "Together these used 7.1 vCPU-minutes."]}}